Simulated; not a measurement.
{"formula": "Rb2Pa(IO3)6", "space_group": "R-3", "property": "relaxed structure and formation energy", "method": {"name": "r²SCAN", "program": "dft", "known_error": "On compounds of Pa to Cm in our tests, with or without rVV10, it missed over 50 measured formation enthalpies by 0.07 to 0.08 eV per atom and 147 volumes by 2.2% on average. Its competing phases and elements may have used any of our builds. Put on one zero, their energies agreed within 0.13 meV per atom in nine of ten, but about one magnetic run in fifty ended in another state."}, "notes": ["A learned potential took the relaxation's first steps, and DFT finished it. No distortion of lower symmetry was looked for, except any that an order of spins or orbitals brings, so the crystal may be unstable against one.", "The values with spin–orbit coupling rest on a further run, with no atom moved and the spins started along c. All the others leave it out. With Pa to Cm we haven't tested the coupling's effect on the formation energy against measurement, and it can differ much between functionals and between programs.", "The hull is built from a list of measured and predicted phases of these elements, in the same method. Most of those were relaxed by a learned potential and then loosely by DFT, which in a few left the potential's cell as it was.", "In our tests the cohesive energies of Th to Cm missed by up to 1 eV per atom.", "A label such as O1 counts that element's sites, in the structure's order.", "The formation energy is relative to bcc Rb, tetragonal Pa, solid I₂ and O₂ molecules.", "Our list of phases has no other structure of this formula, so none was compared.", "Few compounds of Pa have been made, so a missing competing phase is likelier than usual.", "A partly filled 5f shell has several states in r²SCAN, and a calculation can end in one that is up to 0.1 eV per atom above the lowest, with another gap and another ranking of the magnetic orders.", "The moments on protactinium are the spins alone, without the orbital moment, which opposes the spin and is usually as large or larger. The real moments on protactinium, and their order, may be quite different, or they may vanish.", "Protactinium has no stable isotope, so this crystal is radioactive.", "Its two gaps alone don't show whether spin–orbit coupling has inverted the bands.", "With spin–orbit coupling a gap in r²SCAN is usually too narrow, unless the bands are inverted, so it needn't be nearer the real one than the gap without.", "r²SCAN can choose the wrong magnetic order, or give one to a crystal that really has none."], "caution": "Some of these results are doubtful; see the notes after them.", "values": {"formation_energy_eV_per_atom": -0.951, "energy_above_hull_meV_per_atom": 29, "cohesive_energy_eV_per_atom": 3.42, "band_gap_eV": 0.43, "gap_is_direct": false, "least_direct_gap_eV": 0.47, "density_g_per_cm3": 5.06, "volume_Å3_per_atom": 17.65, "magnetic_order": "ferromagnetic", "kind_of_order_is_decided_in_this_method": false, "net_moment_μB_per_formula_unit": 1.0, "formation_energy_with_spin_orbit_eV_per_atom": -0.937, "band_gap_with_spin_orbit_eV": 0.25, "dimensions_of_bonding": 3, "is_polar": false, "nearest_neighbours_Å": {"I–O": 1.8, "Pa–O": 2.26, "Rb–O": 3.0}, "neighbours": {"Rb": "9 O (3 at 3.00, 3 at 3.08 and 3 at 3.10 Å) [3 more O at 3.65 Å]", "Pa": "6 O at 2.26 Å [PaO₆ octahedron, angles 85 to 95°]", "I": "3 O (1 at 1.80, 1 at 1.81 and 1 at 1.86 Å) [IO₃ trigonal pyramid]", "O1": "1 I at 1.86 Å, 1 Pa at 2.26 Å and 1 Rb at 3.10 Å", "O2": "1 I at 1.81 Å and 1 Rb at 3.08 Å", "O3": "1 I at 1.80 Å and 1 Rb at 3.00 Å"}, "shortest_distances_of_other_pairs_Å": {"Rb–Rb": 3.88, "Rb–Pa": 3.97}, "lowest_mixture_of_other_formulas": [{"formula": "I2O5", "space_group": "P2_1/c", "share_of_atoms": 0.493, "formation_energy_eV_per_atom": -0.221, "structure_is_from": "the Materials Project"}, {"formula": "RbIO3", "space_group": "R3m", "share_of_atoms": 0.37, "formation_energy_eV_per_atom": -1.006, "structure_is_from": "the Materials Project"}, {"formula": "Pa2O5", "space_group": "R-3m", "share_of_atoms": 0.13, "formation_energy_eV_per_atom": -3.848, "structure_is_from": "our own calculations"}, {"formula": "I2", "share_of_atoms": 0.007}], "energy_above_that_mixture_meV_per_atom": 29}, "structure": {"cell": {"a": 11.819, "c": 11.818}, "sites": [["Rb", "6c", 0, 0, 0.336], ["Pa", "3a", 0, 0, 0], ["I", "18f", 0.0075, 0.3881, 0.7874], ["O", "18f", 0.0385, 0.1642, 0.1199], ["O", "18f", 0.0414, 0.5827, 0.3493], ["O", "18f", 0.0738, 0.554, 0.12]], "relaxed_in": "r²SCAN", "before_relaxation": {"source": "a guess, made by putting other elements into another crystal's structure, and relaxing or resizing it with learned potentials", "space_group": "R-3", "cell": {"a": 11.861, "c": 11.927}, "sites": [["Rb", "6c", 0, 0, 0.3426], ["Pa", "3a", 0, 0, 0], ["I", "18f", 0.0062, 0.3957, 0.7834], ["O", "18f", 0.0457, 0.1627, 0.1102], ["O", "18f", 0.0482, 0.5844, 0.3525], ["O", "18f", 0.0702, 0.5396, 0.1261]]}}, "notes_on_the_results": {"notes": ["Through its 6 O, Pa shares corners with 6 I. Through its 3 O, I shares a corner with 1 Pa. That count leaves out Rb.", "The magnetic order is undecided, since the lowest states are too close to rank with confidence. The spins lie 7.9 Å or more apart and hardly couple, so they would be paramagnetic at all but the lowest temperatures.", "The band gap runs from the top of the valence bands at Γ in the majority spin to the bottom of the conduction bands at the zone-boundary point k = (0, 1, 0.5) in the other. The least direct gap within one spin lies at the zone-boundary point k = (0, 1, 0.5). r²SCAN puts the filled 5f levels of protactinium too high and the empty ones too low, so the real gap may be much wider than r²SCAN's, as it was by 1.5 to 2 eV in our tests of three dioxides. Here k is in the reciprocal axes of the conventional cell."]}, "run_times": {"relaxation_and_ground_state": ["The learned potential PET-MAD, first guess at the structure, which DFT may not use (27 atoms): 12 s on 4 vCPUs (AMD EPYC).", "r²SCAN single point, 9 runs (spin-polarised): from 14 s (27 atoms, 54 k-points, light settings) to 41 s (54 atoms, 32 k-points, light settings) on 16 vCPUs, summing to 3.8 min.", "r²SCAN single point (27 atoms, 54 k-points, light settings): 37 s on 4 vCPUs (Intel Xeon).", "r²SCAN relaxation (27 atoms, 100 k-points, spin-polarised, 10 steps): 2.0 min on 16 vCPUs (Intel Xeon).", "r²SCAN single point with band energies, 3 runs (27 atoms, spin-polarised): from 25 s (100 k-points, bands at 6 k-points) to 46 s (54 k-points, bands at 13 k-points) on 16 vCPUs (Intel Xeon), summing to 1.9 min.", "r²SCAN+SOC single point with band energies, 2 runs (27 atoms, 54 k-points): 43 s (with a search for the band edges over many further k-points) and 89 s (bands at 13 k-points) on 16 vCPUs (Intel Xeon).", "Together these used 2.7 vCPU-hours."]}}